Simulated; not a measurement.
{"formula": "SrCdPF", "space_group": "P4/nmm", "property": "electric field gradients and quadrupole couplings", "method": {"name": "r²SCAN", "program": "dft", "known_error": "In our tests on 74 crystals, 83 quadrupole couplings of various elements lay typically 10% from the measured ones, and within 25% four times in five, though small ones can be far off."}, "notes": ["The gradients are for atoms at rest. Vzz is the tensor's principal value of largest size. A coupling is the size of eQVzz/h, for the isotope's tabulated quadrupole moment Q (Stone, IAEA, INDC(NDS)-0833, 2021).", "The remaining notes are on the crystal's structure and ground state.", "The gap in r²SCAN is typically 20 to 30% too narrow, by our tests."], "values": {"sites": {"Sr": {"Vzz_1e21_V_per_m2": 3.48, "asymmetry": 0.0, "Vzz_axis": "along c", "isotope": "87Sr", "quadrupole_coupling_size_MHz": 25.6, "highest_NQR_line_MHz": 4.27}, "Cd": {"Vzz_1e21_V_per_m2": -2.0, "asymmetry": 0.0}, "P": {"Vzz_1e21_V_per_m2": 1.03, "asymmetry": 0.0}, "F": {"Vzz_1e21_V_per_m2": -0.191, "asymmetry": 0.0}}}, "structure": {"origin_choice": 2, "cell": {"a": 4.219, "c": 9.098}, "sites": [["Sr", "2c", 0.25, 0.25, 0.3532], ["Cd", "2a", 0.75, 0.25, 0], ["P", "2c", 0.25, 0.25, 0.8163], ["F", "2b", 0.75, 0.25, 0.5]], "relaxed_in": "r²SCAN", "starting_structure": "a calculated one from the Alexandria database"}, "ground_state": {"method": "r²SCAN", "program": "dft", "energy_above_hull_meV_per_atom": 39, "magnetic_order": "none"}, "run_times": {"this_property": ["r²SCAN single point with electric field gradients (8 atoms, 256 k-points): 10 s on 4 vCPUs (Intel Xeon)."]}}